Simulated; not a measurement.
{"formula": "ScHfSe3", "space_group": "C2/m", "property": "orbital make-up of the electronic states", "method": {"name": "r²SCAN, with Löwdin's projections of the states", "program": "our DFT code", "known_error": "In our tests on 61 crystals, our DFT code and VASP agreed within 0.05 eV on a centre and 1 point on a share nine times in ten, but another choice of orbitals often changes a share by 10 to 60% of itself, and typically moves a centre by 0.1 eV, or by 0.3 for an early metal's d and 0.7 for a metal's p."}, "notes": ["Our DFT code projects the states on free atoms' orbitals, made orthogonal by Löwdin's method, and our own script averages over energy, so counts and shares are approximate.", "A shell's centre is the mean energy of the middle 80% of its filled states, over all its element's atoms, and its marks are the means around their 10% and 90% points. Its count includes its share of the bonds, so a formally empty shell has one too.", "Energies are from the Fermi level, and states are counted down to −17 eV. A shell may have gaps between its marks, so its centre is a mean and needn't be a level. Weight in a distant band can pull a mark far out, and the centre too.", "Densities of states are of both spins, and are converged to about 5%, except beside narrow peaks and in dips. Those at the Fermi level are averaged over about 0.1 eV, so beside a steep edge they take in its tail.", "The rest of the states lies in shells that aren't named, such as most elements' outer s, or in no orbital, as between the atoms. Most metals' empty p shells aren't projected on, so their neighbours' counts and shares take in part of that weight.", "The d shell of Sc is wide enough to take in part of the neighbours' states, so its weight in the filled states and at the Fermi level can be too high.", "These states are calculated without spin–orbit coupling, which would split Hf 5d and Se 4p."], "values": {"filled_shells": {"Sc 3d": {"electrons_per_atom": 1.8, "centre_eV": null, "lower_mark_eV": null, "upper_mark_eV": -0.3}, "Hf 5d": {"electrons_per_atom": 2.8, "centre_eV": null, "lower_mark_eV": null, "upper_mark_eV": -0.6}, "Se 4p": {"electrons_per_atom": 4.6, "centre_eV": -4.2, "lower_mark_eV": -5.9, "upper_mark_eV": -2.5}}, "states_at_the_fermi_level_per_eV_per_atom": 0.35, "mean_states_per_eV_per_atom_in_ranges_from_the_fermi_level": {"−1.5 to 0 eV": 0.13, "−0.3 to 0 eV": 0.33, "0 to 0.3 eV": 0.41, "0 to 1.5 eV": 0.72}, "shares_at_the_fermi_level_percent": {"Hf 5d": 46, "Sc 3d": 36, "Se 4p": 13, "the rest": 5}, "states_at_the_fermi_level_per_eV_per_atom_of_its_element": {"Sc 3d": 0.63, "Hf 5d": 0.81, "Se 4p": 0.079}}, "structure": {"cell": {"a": 6.565, "b": 11.492, "c": 6.573, "beta": 109.62}, "sites": [["Sc", "4g", 0, 0.1636, 0], ["Hf", "4h", 0, 0.3389, 0.5], ["Se", "4i", 0.2525, 0, 0.2486], ["Se", "8j", 0.2484, 0.1678, 0.7456]], "relaxed_in": "r²SCAN", "starting_structure": "a calculated one from the Alexandria database"}, "ground_state": {"method": "r²SCAN", "program": "our DFT code", "energy_above_hull_meV_per_atom": 46, "magnetic_order": "none"}, "notes_on_the_results": {"notes": ["Part of Sc 3d lies far down, among the s bands, which pull its lower mark down to −9.4 eV, and can pull its centre too, which comes out at −3.62 eV, so neither is given as a value.", "Part of Hf 5d lies far down, among the s bands, which pull its lower mark down to −11.2 eV, and can pull its centre too, which comes out at −4.41 eV, so neither is given as a value.", "Within 1.5 eV of the Fermi level the density of states, per eV and atom and averaged over about 0.1 eV, is highest (1.26) at the upper end of that range. Unaveraged, it is under 0.002, as in a gap or a very light band, from about −1.63 to −1.08 eV."]}, "run_times": {"this_property": ["Our DFT code, r²SCAN single point with density of states (10 atoms, 294 k-points, 1,584-point k-mesh for the density of states): 59 s on 16 vCPUs (AMD EPYC)."]}}